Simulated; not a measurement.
{"formula": "PdTiSe2", "space_group": "C2/m", "property": "orbital make-up of the electronic states", "method": {"name": "r²SCAN+rVV10, with Löwdin's projections of the states", "program": "our DFT code", "known_error": "In our tests on 61 crystals, our DFT code and VASP agreed within 0.05 eV on a centre and 1 point on a share nine times in ten, but another choice of orbitals often changes a share by 10 to 60% of itself, and typically moves a centre by 0.1 eV, or by 0.3 for an early metal's d and 0.7 for a metal's p."}, "notes": ["Our DFT code projects the states on free atoms' orbitals, made orthogonal by Löwdin's method, and our own script averages over energy, so counts and shares are approximate.", "A shell's centre is the mean energy of the middle 80% of its filled states, over all its element's atoms, and its marks are the means around their 10% and 90% points. Its count includes its share of the bonds, so a formally empty shell has one too.", "Energies are from the valence-band top, and states are counted down to −12 eV, or −17 for Ti 3d and Se 4p. A shell may have gaps between its marks, so its centre is a mean and needn't be a level. Weight in a distant band can pull a mark far out, and the centre too.", "The shares of the highest filled and the lowest empty state are means over any states that are degenerate with them. Those within 0.3 eV can differ, since a flatter band nearby can outweigh that state.", "The rest of the states lies in shells that aren't named, such as most elements' outer s, or in no orbital, as between the atoms. Most metals' empty p shells aren't projected on, so their neighbours' counts and shares take in part of that weight.", "These states are calculated without spin–orbit coupling, which would split Se 4p."], "caution": "The crystal's structure or ground state is in some doubt; see the notes after the results.", "structure": {"cell": {"a": 15.15, "b": 3.512, "c": 6.545, "beta": 94.9}, "sites": [["Pd", "4i", 0.1923, 0, 0.0921], ["Ti", "4i", 0.3449, 0, 0.589], ["Se", "4i", 0.0538, 0, 0.259], ["Se", "4i", 0.1903, 0, 0.7033]], "relaxed_in": "r²SCAN+rVV10", "starting_structure": "a calculated one from the Alexandria database"}, "values": {"filled_shells": {"Pd 4d": {"electrons_per_atom": 9.3, "centre_eV": -2.22, "lower_mark_eV": -4.4, "upper_mark_eV": -0.6}, "Ti 3d": {"electrons_per_atom": 2.8, "centre_eV": -2.33, "lower_mark_eV": -6.5, "upper_mark_eV": -0.5}, "Se 4p": {"electrons_per_atom": 4.5, "centre_eV": -3.3, "lower_mark_eV": -5.4, "upper_mark_eV": -0.8}}, "shares_within_0.3_eV_of_the_valence_band_top_percent": {"Pd 4d": 42, "Se 4p": 36, "Ti 3d": 18, "the rest": 5}, "shares_within_0.3_eV_of_the_conduction_band_bottom_percent": {"Ti 3d": 77, "Se 4p": 9, "Pd 4d": 7, "the rest": 7}, "shares_of_the_highest_filled_state_percent": {"Se 4p": 39, "Pd 4d": 38, "Ti 3d": 17, "the rest": 6}, "shares_of_the_lowest_empty_state_percent": {"Ti 3d": 78, "Se 4p": 11, "Pd 4d": 4, "the rest": 7}}, "ground_state": {"method": "r²SCAN+rVV10", "program": "our DFT code", "energy_above_hull_meV_per_atom": 149, "magnetic_order": "none"}, "notes_on_the_results": {"notes": ["The remaining notes are on the crystal's structure and ground state.", "At its size, the gap in r²SCAN+rVV10 is typically 20 to 40% too narrow, by our tests, and can be under half the real one."]}, "run_times": {"this_property": ["Our DFT code, r²SCAN+rVV10 single point with density of states (8 atoms, 405 k-points, 2,304-point k-mesh for the density of states): 25 s on 16 vCPUs (AMD EPYC)."]}}